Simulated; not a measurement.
{"stack_from_the_bottom_up": "Mo(110) | Al4-terminated Al3Ni(011)", "subject": "The electrical resistance and the adhesion of a clean, sharp join of two conductors, as at the floor of a via in a chip's wiring.", "series": ["Sharp joins with Mo(110) (what changes is the other conductor, and with it the match of the lattices)", "Sharp joins with Al4-terminated Al3Ni(011) (what changes is the other conductor, and with it the match of the lattices)"], "method": {"structure": "Plane-wave PAW r²SCAN in our DFT code, at 0 K, with a smooth cutoff centred on 480 eV and no spin–orbit coupling. The slab has 88 atoms and 57 Å², with vacuum beyond it and a dipole correction. Its crystals share one plane lattice, at which each bulk was relaxed along the normal. Each lead's outer planes keep that bulk's spacing, and the upper ones move as one block. The rest was relaxed with 16 k-points in the plane and 0.2 eV of Gaussian smearing, without spin.", "search": "The learned potentials PET-MAD-XS and PET-MAD proposed forms, in 360 relaxations and short anneals. Those varied each crystal's translation and twin, and the number of each lead's atoms at its face (by whole formula units), which come from or go to its bulk. 2 of 2 independent searches ended within 0.01 J/m² of PET-MAD's lowest. r²SCAN relaxed 3 forms, and the lowest that kept both leads' crystals whole is given. The faces, their terminations and orientation, and the repeat were chosen, and not searched. The interfaces were kept sharp, so mixing and reaction weren't tried.", "resistance": "Landauer transmission at zero bias between two semi-infinite perfect crystals, from plane-wave PAW DFT in our DFT code, in r²SCAN, PBEsol and LAK (the meta-GGA of Lebeda, Aschebrock and Kümmel), all on one structure. The junction's potential comes from a slab of 164 atoms, with about 15 Å or more of each crystal, k-points that span 38 Å or more, a Gaussian smearing of 0.1 eV and no search for lower electronic states. Each crystal's potential comes from a bulk run of its own. The plane waves fade out smoothly around 480 eV in r²SCAN, 360 eV in PBEsol and 570 eV in LAK. The conductance per area, G, is averaged over the electrons' energies at 300 K, with the atoms at rest, and is summed over 86 inequivalent k-points in r²SCAN, on a fixed mesh of 14×12. With G₁ and G₂ the perfect crystals' ballistic conductances, the specific resistance is 1/G − (1/G₁ + 1/G₂)/2, a formula that takes the arriving electrons' directions to be randomised. 1 fΩ m² is 10⁻¹⁵ Ω m².", "adhesion": "The work of adhesion parts two materials. A bare lead is left with a perfect, pure face, for which any atoms come from or go to its bulk. Each half keeps the stack's plane lattice, and was shaken and relaxed by r²SCAN, with no search for reconstructions. The energies are single points with 30 k-points and 0.15 eV of smearing, extrapolated to none, each with a search for lower electronic states, which tries other magnetic orders in r²SCAN only. PBEsol and RPBE use r²SCAN's structures, scaled evenly to their own mean volume of the two leads."}, "checks_and_errors": {"resistance": "This method missed its lab check. On sharp joins of 27 pairs of elemental metals, the main method differed from the resistances measured in cold, mostly sputtered multilayers by a factor of 1.8 on average, with 16 too high, and several off by over threefold. A magnet counted by a quarter of the sum of its two spins' resistances. Without the 4 pairs that mix most in those samples the mean factor was 1.6. Where two pairs' measurements differ by over 75%, it ordered them rightly 83% of the time. Through a layer of h-BN it was many orders of magnitude under the one measurement, whose transferred sheet may not have been in clean contact. We found no usable measurement for a conducting liner, a residue or a compound's join. As a second code, SIESTA with TBtrans repeated 88 of our smaller junctions in PBEsol, on the same structures and by the same formula. Of those, 53 had a liner or residue, and 81 were drawn at random. It gave no result on 2 more. It hadn't finished 2 more. Our DFT code's whole resistance differed from SIESTA's by a median 1.9%, and by at most 17%.", "adhesion": "Works of adhesion missed our lab check, on 12 similar pairs, nearly all with Cu. Clean cells at 0 K differed from the measurements, most of which were made hot, by 99% of their size on average (10 too high).", "our_tests_of_these_stacks": "In 12 stacks, longer leads with refined k-points moved the resistance by under 4%, but by 9% through graphene. In eight, denser k-points moved the work by under 1%. Relaxing 4 Å more of each lead moved the work by up to 3%, and the resistance by up to 4% in six joins and by 5, 9 and 21% through three crystalline films. In 12 joins drawn at random, a search of twice the effort from another seed found a form over 0.01 J/m² lower once, by 0.02 J/m². Another orientation can change both values far more. ", "limits": "A real join is often rough, mixed or contaminated. A small repeat has no widely spaced misfit dislocations, and fixes the crystals' orientation and strain."}, "layers_in_r²SCAN": {"lower Mo": {"crystal": "bcc", "surface_cells": 8, "principal_strains_in_the_plane_percent": [2.2, -1.0], "strain_along_the_normal_percent": -0.3}, "upper Al3Ni": {"crystal": "space group Pnma", "axes_of_its_indices_A": [6.6, 7.3, 4.8], "surface_cells": 1, "principal_strains_in_the_plane_percent": [1.1, -2.1], "strain_along_the_normal_percent": 0.6, "least_angle_between_its_closest_rows_and_those_of_the_crystal_below_deg": 12}, "atoms_added_to_the_lower_and_the_upper_lead's_perfect_face": [0, 0]}, "resistance": {"by_method": {"r²SCAN": {"specific_resistance_fOhm_m2": 3.45, "conductance_per_fOhm_m2": 0.2039, "perfect_crystal's_ballistic_conductance_per_fOhm_m2": {"lower Mo": 1.14, "upper Al3Ni": 0.493}, "percent_of_channels_reflected": {"lower Mo": 82.1, "upper Al3Ni": 58.6}, "percent_that_must_reflect_for_want_of_a_channel_at_the_same_wavevector_of_this_cell": {"lower Mo": 65.0, "upper Al3Ni": 18.0}, "change_in_the_resistance_on_every_other_k_point_percent": 5.2}, "PBEsol": {"specific_resistance_fOhm_m2": 3.3, "conductance_per_fOhm_m2": 0.2126, "perfect_crystal's_ballistic_conductance_per_fOhm_m2": {"lower Mo": 1.18, "upper Al3Ni": 0.51}, "percent_of_channels_reflected": {"lower Mo": 82.0, "upper Al3Ni": 58.3}, "percent_that_must_reflect_for_want_of_a_channel_at_the_same_wavevector_of_this_cell": {"lower Mo": 64.0, "upper Al3Ni": 18.0}, "change_in_the_resistance_on_every_other_k_point_percent": 3.7}, "LAK": {"specific_resistance_fOhm_m2": 3.56, "conductance_per_fOhm_m2": 0.198, "perfect_crystal's_ballistic_conductance_per_fOhm_m2": {"lower Mo": 1.09, "upper Al3Ni": 0.485}, "percent_of_channels_reflected": {"lower Mo": 81.9, "upper Al3Ni": 59.2}, "percent_that_must_reflect_for_want_of_a_channel_at_the_same_wavevector_of_this_cell": {"lower Mo": 64.0, "upper Al3Ni": 19.0}, "change_in_the_resistance_on_every_other_k_point_percent": 3.9}}, "range_across_methods_as_percent_of_their_mean": 7.7, "what_it_adds_to_a_via_of_10_by_10_nm_in_r²SCAN_ohm": 34.5, "specific_resistance_if_the_join_scattered_every_electron_at_random_from_r²SCAN's_leads_fOhm_m2": 1.45}, "adhesion": {"lower Mo | upper Al3Ni": {"work_of_adhesion_J_m2": {"r²SCAN": 3.73, "PBEsol": 3.86, "RPBE": 3.16}, "work_functions_of_the_parted_faces_in_r²SCAN_eV": {"lower half": 4.52, "upper half": 4.47}}}, "with_copper_for_comparison": {"Cu(111) | Mo(110)": {"specific_resistance_fOhm_m2": {"r²SCAN": 1.46, "PBEsol": 1.39, "LAK": 1.53}, "work_of_adhesion_J_m2": {"r²SCAN": 3.58, "PBEsol": 3.82, "RPBE": 2.85}}, "Cu(111) | Al4-terminated Al3Ni(011)": {"specific_resistance_fOhm_m2": {"r²SCAN": 1.26, "PBEsol": 1.19, "LAK": 1.29}, "work_of_adhesion_J_m2": {"r²SCAN": 2.61, "PBEsol": 2.76, "RPBE": 2.0}}}, "bonds_and_charges_in_r²SCAN": {"lower Mo | upper Al3Ni": {"spacing_of_the_two_first_layers_A": 2.19, "their_ranges_of_heights_A": [0.14, 0.36], "pairs_of_the_two_materials": {"Mo-Al": {"shortest_A": 2.55, "within_3.19_A": {"per_nm2": 35.2, "mean_A": 2.81}}, "Mo-Ni": {"shortest_A": 2.66, "within_3.3_A": {"per_nm2": 10.6, "mean_A": 2.9}}}, "atoms_at_the_interface": {"lower Mo": {"Mo": {"atoms": 8, "mean_bader_charge_e": -0.25}}, "upper Al3Ni": {"Al": {"atoms": 6, "mean_bader_charge_e": 1.22}, "Ni": {"atoms": 2, "mean_bader_charge_e": -2.76}}}}, "the leads' deeper relaxed planes": {"lower Mo": {"Mo": {"atoms": 16, "mean_bader_charge_e": 0.02}}, "upper Al3Ni": {"Al": {"atoms": 12, "mean_bader_charge_e": 1.41}, "Ni": {"atoms": 4, "mean_bader_charge_e": -4.19}}}, "net_bader_charge_e_per_nm2": {"lower Mo": -3.2, "upper Al3Ni": 3.2}}, "structure": {"about": "The relaxed slab. Its first 16 atoms and its next 24 are perfect crystal, which the lower and the upper lead continue.", "cell_A": [[6.4427, 0.0, 0.0], [0.0, 8.8184, 0.0], [0.0, 0.0, 36.0]], "atoms_A": [["Mo", 0.0, 0.0, 8.722], ["Mo", 1.611, 2.205, 8.722], ["Mo", 3.221, 4.409, 8.722], ["Mo", 4.832, 6.614, 8.722], ["Mo", 1.611, 6.614, 8.722], ["Mo", 3.221, 0.0, 8.722], ["Mo", 4.832, 2.205, 8.722], ["Mo", 0.0, 4.409, 8.722], ["Mo", 1.611, 0.0, 6.5], ["Mo", 3.221, 2.205, 6.5], ["Mo", 4.832, 4.409, 6.5], ["Mo", 0.0, 6.614, 6.5], ["Mo", 3.221, 6.614, 6.5], ["Mo", 4.832, 0.0, 6.5], ["Mo", 0.0, 2.205, 6.5], ["Mo", 1.611, 4.409, 6.5], ["Al", 5.34, 2.482, 22.95], ["Al", 4.32, 6.891, 22.95], ["Ni", 4.06, 4.494, 23.386], ["Ni", 5.601, 0.084, 23.386], ["Al", 2.12, 3.058, 23.833], ["Al", 1.098, 7.468, 23.833], ["Al", 6.4, 4.863, 23.954], ["Al", 3.26, 0.454, 23.954], ["Al", 3.179, 5.734, 25.275], ["Al", 0.039, 1.325, 25.275], ["Al", 5.342, 7.539, 25.396], ["Al", 4.319, 3.129, 25.396], ["Ni", 0.839, 6.103, 25.842], ["Ni", 2.379, 1.694, 25.842], ["Al", 2.119, 8.115, 26.279], ["Al", 1.099, 3.706, 26.279], ["Al", 5.34, 5.114, 26.967], ["Al", 4.32, 0.705, 26.967], ["Ni", 4.06, 7.126, 27.403], ["Ni", 5.601, 2.717, 27.403], ["Al", 2.12, 5.691, 27.85], ["Al", 1.098, 1.282, 27.85], ["Al", 6.4, 7.495, 27.971], ["Al", 3.26, 3.086, 27.971], ["Mo", 1.579, 8.807, 15.336], ["Mo", 3.265, 2.17, 15.331], ["Mo", 4.762, 4.401, 15.474], ["Mo", 6.402, 6.58, 15.333], ["Mo", 3.091, 6.654, 15.355], ["Mo", 4.901, -0.006, 15.474], ["Mo", 0.13, 2.242, 15.355], ["Mo", 1.641, 4.4, 15.336], ["Mo", 3.243, -0.004, 13.155], ["Mo", 4.844, 2.203, 13.185], ["Mo", 6.421, 4.405, 13.158], ["Mo", 1.603, 6.613, 13.154], ["Mo", 4.819, 6.613, 13.185], ["Mo", 0.0, 0.003, 13.17], ["Mo", 1.618, 2.204, 13.154], ["Mo", 3.221, 4.414, 13.171], ["Mo", 4.834, 0.001, 10.955], ["Mo", 0.008, 2.205, 10.945], ["Mo", 1.612, 4.409, 10.944], ["Mo", 3.214, 6.614, 10.944], ["Mo", 6.436, 6.615, 10.945], ["Mo", 1.61, 0.0, 10.944], ["Mo", 3.227, 2.206, 10.945], ["Mo", 4.83, 4.411, 10.956], ["Al", 3.153, 0.257, 17.47], ["Al", 0.067, 4.666, 17.469], ["Al", 5.026, 2.209, 17.383], ["Al", 4.638, 6.618, 17.382], ["Ni", 0.709, 0.893, 17.681], ["Ni", 2.51, 5.302, 17.682], ["Al", 2.135, 2.857, 17.737], ["Al", 1.083, 7.267, 17.742], ["Al", 5.438, 8.681, 18.994], ["Al", 4.224, 4.272, 18.992], ["Ni", 3.954, 1.845, 19.424], ["Ni", 5.708, 6.253, 19.425], ["Al", 1.937, 0.434, 19.796], ["Al", 1.282, 4.842, 19.795], ["Al", 6.372, 2.366, 19.809], ["Al", 3.288, 6.775, 19.81], ["Al", 3.176, 3.088, 21.307], ["Al", 0.041, 7.498, 21.308], ["Al", 5.391, 4.894, 21.382], ["Al", 4.267, 0.486, 21.382], ["Ni", 0.849, 3.464, 21.799], ["Ni", 2.368, 7.873, 21.8], ["Al", 2.129, 5.488, 22.262], ["Al", 1.088, 1.078, 22.262]]}, "run_times": ["r²SCAN relaxation of a bulk crystal, in our DFT code (1 atoms): 5 s on 8 vCPUs (AMD EPYC).", "r²SCAN relaxation of a bulk crystal, in our DFT code (16 atoms): 73 s on 16 vCPUs (AMD EPYC).", "r²SCAN relaxation of the bulk crystals on their common plane lattice, in our DFT code (16 atoms): 62 s on 16 vCPUs (AMD EPYC).", "search for the stack's forms with the learned potentials PET-MAD-XS and PET-MAD, 2 runs (88 atoms): 414 to 512 s each on 16 vCPUs (AMD EPYC).", "r²SCAN relaxation of the stack, in our DFT code, 3 runs (88 to 92 atoms): 304 to 445 s each on 16 vCPUs (AMD EPYC, Intel Xeon).", "r²SCAN single point of a strained bulk crystal, in our DFT code (16 atoms): 135 s on 16 vCPUs (AMD EPYC).", "r²SCAN single point, in our DFT code, 3 runs (40 to 88 atoms): 305 to 1,927 s each on 16 vCPUs (AMD EPYC, Intel Xeon).", "r²SCAN relaxation of one of the parted halves, in our DFT code, 2 runs (40 to 48 atoms): 41 to 197 s each on 16 vCPUs (AMD EPYC, Intel Xeon).", "PBEsol relaxation of a bulk crystal, in our DFT code, 2 runs (1 to 16 atoms): 5 to 160 s each on 16 vCPUs (AMD EPYC, Intel Xeon).", "PBEsol single point, in our DFT code, 3 runs (40 to 88 atoms): 247 to 1,053 s each on 16 vCPUs (Intel Xeon).", "RPBE relaxation of a bulk crystal, in our DFT code, 2 runs (1 to 16 atoms): 4 to 88 s each on 16 vCPUs (AMD EPYC, Intel Xeon).", "RPBE single point, in our DFT code, 3 runs (40 to 88 atoms): 194 to 825 s each on 16 vCPUs (Intel Xeon).", "r²SCAN transmission in our DFT code (164 atoms): 63 s on one H100.", "PBEsol transmission in our DFT code (164 atoms): 52 s on one H100.", "LAK transmission in our DFT code (164 atoms): 78 s on one H100."]}